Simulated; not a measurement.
{"formula": "YCoRh", "space_group": "Imma", "property": "magnetocrystalline anisotropy and orbital moments", "method": {"name": "r²SCAN with spin–orbit coupling, in the projected form, by second variation, summed by tetrahedra, without the spins' canting", "program": "dft", "known_error": "On 20 ferromagnetic metals in our tests, given their measured structures and orders, it had the measured easy direction for 16 and the anisotropy constant within a factor of two for 10, but another order can reverse its sign. r²SCAN has no unique form for spins that can tilt. On 60 random magnets with small cells, in the DFT code but with smearing, older PAW data and coarser k-meshes, the spin–orbit part in its multicollinear form, which we trust less, differed from the projected form's by a median of 21%, and had the other sign for 6."}, "notes": ["The anisotropy field is 2K/M, the magnetic hardness is √(K/μ₀M²), and the bound on the energy product is for a coercivity as large as that field.", "The anisotropy is for 0 K, and includes the dipolar energy. We haven't tested the orbital moments against measurements.", "The remaining notes are on the crystal's structure and ground state.", "r²SCAN puts the magnetic metals Cr, Fe and Co too low in energy beside many of their compounds, so one that has been made can seem unstable, most of all where that element is among its competing phases.", "r²SCAN can give a metal moments that are too large, or that the real one lacks, and can choose the wrong order."], "values": {"anisotropy_constant_MJ_per_m3": 0.082, "anisotropy_energy_meV_per_magnetic_atom": 0.026, "easy_axis": "c", "hard_axis": "b", "direction_is_clear_of_the_k_point_error": true, "anisotropy_field_T": 0.5, "magnetic_hardness_parameter": 0.78, "bound_on_the_energy_product_kJ_per_m3": 34, "spin_magnetisation_T": 0.41, "orbital_moments_μB": {"spins along c": {"Y": -0.01, "Co": 0.088, "Rh": 0.026}, "spins along a": {"Y": -0.009, "Co": 0.093, "Rh": 0.037}}}, "structure": {"cell": {"a": 4.948, "b": 5.613, "c": 7.259}, "sites": [["Y", "4e", 0, 0.25, 0.6168], ["Co", "4c", 0.25, 0.25, 0.25], ["Rh", "4a", 0, 0, 0]], "relaxed_in": "r²SCAN", "starting_structure": "a calculated one from the Alexandria database"}, "ground_state": {"method": "r²SCAN", "program": "dft", "energy_above_hull_meV_per_atom": 93, "magnetic_order": "ferromagnetic"}, "notes_on_the_results": {"notes": ["Spin–orbit coupling is added to the collinear state by second variation. In r²SCAN the spin moments within atomic spheres are Y −0.15, Co 1.87, Rh 0.36 μB. The magnetic atoms are taken to be those of Co.", "The easiest direction is c. Spins along a cost 0.0257 meV per magnetic atom more, and along b, the hardest, 0.0893. The barrier between the first two is K = 0.082 MJ/m³, to within about 0.023 from the k-points and how they are summed.", "In meV per magnetic atom, the energy along a less that along c is made of +0.060 from spin–orbit coupling in second variation with smearing, −0.007 from removing the smearing and −0.027 from the dipolar fields between the atoms (without a sample's shape). Half the change in each element's spin–orbit energy is Y −0.004, Co +0.008, Rh +0.055. That splits what two elements cause together equally between them, and would add up to the first part if second order were exact.", "Orbital moments are means over a site's atoms, projected on orthogonalised (Löwdin) atomic orbitals, in second variation, and positive where parallel to the atom's spin.", "The dipolar part is summed over the spin density of the run without spin–orbit coupling. It leaves out each atom's field on itself, taking an atom to be all the points that lie nearest to it.", "In its projected form, r²SCAN sees the spin density only along the direction that is being tested, so a tilt of the spins away from that direction has no exchange field. Symmetry lets the spins cant when they lie along some of these directions. The projected form leaves out the energy of that canting, which can exceed the whole anisotropy, and reverse its sign.", "The finest k-mesh has 3,456 points. The directions' energies are summed on it by tetrahedra, which have no smearing but converge more slowly with the k-mesh. The density, the spin and orbital moments and the elements' shares have a Gaussian smearing of 0.1 eV. The PAW data and the cutoff, of 561 eV, are the defaults of the DFT code."]}, "run_times": {"this_property": ["r²SCAN single point (6 atoms, 432 k-points, spin-polarised): 28 s on 4 vCPUs (Intel Xeon).", "NumPy and SciPy, dipolar sum over the spin density: 4 s on 4 vCPUs (Intel Xeon).", "r²SCAN single point with force-theorem magnetic anisotropy, continued from the converged state (6 atoms, 432 k-points, 3,456-point k-mesh for the non-self-consistent bands, spin-polarised): 3.5 min on 4 vCPUs (Intel Xeon).", "Together these used 16 vCPU-minutes."]}}